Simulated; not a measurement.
{"formula": "Co(SO4)F", "space_group": "P-1", "property": "band gap", "method": {"name": "HSE06, without phonons or spin–orbit coupling", "program": "dft", "known_error": "In our tests on 44 magnetic insulators of 3d metals, HSE06 missed the measured gap, mostly an edge of absorption, by 0.7 eV on average, and was usually too wide."}, "notes": ["Whether the gap is direct is judged in the zone of the magnetic cell, which is twice as large as the crystal's primitive cell and folds its bands.", "Excitations within a partly filled d shell can absorb light far below this gap.", "The remaining notes are on the crystal's structure and ground state.", "r²SCAN+U can choose the wrong magnetic order, or give one to a crystal that really has none."], "caution": "The crystal's structure or ground state is in some doubt; see the notes after the results.", "structure": {"cell": {"a": 5.144, "b": 5.161, "c": 7.474, "alpha": 66.29, "beta": 67.67, "gamma": 81.61}, "sites": [["Co", "1a", 0, 0, 0], ["Co", "1g", 0, 0.5, 0.5], ["S", "2i", 0.3328, 0.0806, 0.2503], ["O", "2i", 0.2647, 0.2184, 0.4002], ["O", "2i", 0.1299, 0.1756, 0.1382], ["O", "2i", 0.3814, 0.8361, 0.9018], ["O", "2i", 0.3176, 0.7691, 0.3615], ["F", "2i", 0.0823, 0.3375, 0.749]], "relaxed_in": "r²SCAN+U (U = 2.3 eV on Co)", "starting_structure": "a calculated one from the Open Quantum Materials Database"}, "values": {"band_gap_eV": 2.64, "gap_type": "direct", "least_direct_gap_eV": 2.64, "sizes_of_the_largest_moments_within_atomic_spheres_μB": {"Co": 3.16}}, "ground_state": {"method": "r²SCAN+U", "program": "dft", "energy_above_hull_meV_per_atom": 32, "band_gap_eV": 1.3, "magnetic_order": "antiferromagnetic", "kind_of_order_is_decided_in_this_method": false}, "notes_on_the_results": {"notes": ["The remaining notes are on the crystal's structure and ground state.", "The crystal's relaxation moved far from the starting structure.", "The crystal's structure is within 0.1 Å of space group C2/c."]}, "run_times": {"this_property": ["HSE06 single point with band energies (28 atoms, 3×3×3 k-mesh, bands at 7 k-points, spin-polarised): 75 s on 16 vCPUs (AMD EPYC)."]}}